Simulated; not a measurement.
{"property": "formation energy and charge levels of a defect in a 2D semiconductor or insulator", "host": "monolayer PtSe₂ (1T)", "formula": "PtSe2", "defect": "Pd on a site of Pt beside F on a site of Se", "symbol": "Pd_Pt–F_Se", "series": ["Atoms on a site of Pt, beside F on a site of Se, in monolayer PtSe₂, with what is put in changing", "Monolayers with Pd on the site of a cation beside F on the site of an anion, with the host changing"], "method": "Plane-wave PAW DFT in our DFT code, on a free-standing monolayer that repeats only in its plane, with no symmetry and no vibrations. r²SCAN+rVV10 made 72 rough relaxations in a cell of 36 sites at one k-point, from different sites, remade bonds, random moves and net spins, and from the lowest neutral shapes among 120 relaxations in a learned potential. The search had no starts from the learned potential PET-MAD. In 3,051 other cases its starts gave a neutral form over 0.1 eV (4% of a typical gap) below the other first starts' in 1.0%, and such a form of another defect in 2.4%. That test covered only neutral states. r²SCAN+rVV10 relaxed the lowest few at each charge in the main cell of 75 sites at Γ, and HSE06, which has no dispersion here, relaxed the lowest few of those, and each charge's shape at the next. r²SCAN+rVV10 also tried HSE06's lowest. rev-vdW-DF2 relaxed only r²SCAN+rVV10's lowest, or failing that HSE06's. Each of these three functionals has its own lattice, which is held. Forces were brought under 0.025 eV/Å. The charges from −2 to +2 were tried. The screened hybrid is a single point on HSE06's structure. It is r²SCAN with a share of exact exchange that follows the sheet's calculated screening, from 6% at short range to 100% at long range. Spin–orbit coupling is only in the values that name it, which are single points with any moment along the normal. Each listed charge's lowest state in the main cell was tested by our DFT code's search for lower electronic states. A charged cell is corrected to a lone defect by our own form of the dielectric-slab correction (after Komsa and others, Phys. Rev. X 4, 031044), with r²SCAN+rVV10's static polarisabilities and the far atoms' potentials.", "lab_check_and_known_error": "This kind missed its lab check for levels, sites and ionisation energies, and passed it for the type of doping. The levels were measured by tunnelling in Mo and W dichalcogenides on substrates, while these sheets are free, and are themselves uncertain by 0.1 to 0.35 eV. With spin–orbit shifts added, HSE06's one-electron levels missed 21 measured depths by 0.30 eV on average (14% of the gap, against a mark of 10%), mostly by being shallower, and ordered 87% of clearly different pairs rightly. Its charge transition levels missed 12 by 0.29 eV (15%), the screened hybrid's by 0.27 (14%), and both ordered only 55% rightly. HSE06 had the measured type of doping in 24 of 26 cases, and the site, shape or spin in 10 of 14, some of them measured on thicker crystals, and two hosts' ionisation energies missed by 3% on average. Before doubtful measurements were set aside those were 25 of 29, 10 of 15 and, for three hosts, 6%. No formation energy was checked against a measurement. In r²SCAN+rVV10, and mostly in Mo and W dichalcogenides, a cell about twice as large moved formation energies and levels by 0.02 eV on average (under 1% of the mean energy or gap), though a shallow carrier's can move by 0.2. In that functional VASP repeated 49 formation energies to 0.02 eV on average (0.7% of their mean size), and 99 levels to under 0.01 eV (0.3% of the gap). In 59 cases from across this kind, a search with three times the starts found an HSE06 state that was over 0.1 eV lower (4% of a typical gap) at 10 of 195 charges, by up to 0.85 eV, though at none in a Mo or W dichalcogenide.", "definitions": "A defect counts as named while its guests stay near their sites and no other atom leaves its own by most of a bond. Other defects of the same atoms, such as swaps, weren't searched in full. Charge transition levels are thermodynamic, between the lowest shapes and spins found at each charge, and include the weakly screened energy of charging a sheet in vacuum. Of the band gaps, only the screened hybrid's and G₀W₀'s have that energy too, so a level just beyond another method's edge (a negative depth) can be inside a free sheet's gap. The screened hybrid's depths can be a few tenths of an eV too large, as its gap is mostly wider than G₀W₀'s and lacks spin–orbit coupling. A substrate or a dielectric would narrow the gap, and make donors and acceptors shallower. A carrier spreads over the cell if its mean weight on the outer half of the atoms is over 60% of that on all. A charge that is only such a carrier isn't counted, and a method that doesn't hold a charge has no value for its levels. A defect that is positive at mid-gap acts as a donor, and one that is negative as an acceptor, while a neutral one may still be a deep trap. There two charges are given where a level lies within 0.1 eV, and a neutral defect's spread carrier counts as given up. The screening length is 2π times the in-plane polarisability. One-electron levels are Kohn–Sham eigenvalues above that method's valence band, aligned by the far atoms with no charge correction. They're among the ten bands on either side of the last filled one, less those that spread over the cell. Without spin or spin–orbit coupling each holds two electrons. HSE06's solid reservoirs have r²SCAN+rVV10's cells, which are scaled to its own minimum unless they hold layers, chains or molecules. In a limit that is rich in one of the host's elements, the monolayer sets the other's, and no further compound is considered. A method in which the monolayer is unstable against its elements has no such limits. Heights count from the bent sheet, and nearest atoms are in Å from the defect's middle, with z along the normal. Moments are Hirshfeld's. A small v is a vacancy.", "notes": ["HSE06 suits metals poorly, so its formation energies that rest on metallic Pt are less sure, though the levels don't rest on that. In HSE06, r²SCAN+rVV10 and rev-vdW-DF2 that metal has a cohesion of about 4.9, 6.1 and 5.9 eV an atom.", "HSE06 suits metals poorly, so its formation energies that rest on metallic Pd are less sure, though the levels don't rest on that. In HSE06, r²SCAN+rVV10 and rev-vdW-DF2 that metal has a cohesion of about 3.0, 4.4 and 4.0 eV an atom.", "At the charge +2, r²SCAN+rVV10 didn't hold a further hole at the defect.", "In HSE06 the level to the charge -2 lies well inside the conduction band, and isn't listed."], "host_values": {"lattice_constants_Å": {"HSE06": [3.692], "r²SCAN+rVV10": [3.684], "rev-vdW-DF2": [3.719]}, "bonds_in_HSE06_Å": {"Pt–Se": [2.5]}, "band_gap_eV": {"HSE06": 1.98, "screened hybrid": 2.47, "r²SCAN+rVV10": 1.57, "rev-vdW-DF2": 1.3, "r²SCAN+rVV10 with spin–orbit coupling": 1.4, "G₀W₀ from r²SCAN, on HSE06's structure": 2.35}, "valence_band_from_the_vacuum_eV": {"HSE06": -6.13, "screened hybrid": -6.44, "r²SCAN+rVV10": -5.95, "rev-vdW-DF2": -5.86, "r²SCAN+rVV10 with spin–orbit coupling": -5.75}, "static_screening_length_in_r²SCAN+rVV10_Å": 45.9, "formation_energy_eV_per_formula_unit": {"HSE06": -1.55, "r²SCAN+rVV10": -1.06, "rev-vdW-DF2": -0.88}}, "formation_energy_when_neutral_eV": {"from fcc Pd, F₂ gas, fcc Pt and solid Se (P3_121)": {"HSE06": -0.39, "r²SCAN+rVV10": -0.76, "rev-vdW-DF2": -0.7}, "on the two limits": "They are lower bounds, since a guest's own compounds with the host's elements may form first, which can raise them by several eV.", "Pt-rich, with Pd from fcc Pd and F from F₂ gas": {"HSE06": -1.16, "r²SCAN+rVV10": -1.29, "rev-vdW-DF2": -1.13}, "Se-rich, with Pd from fcc Pd and F from F₂ gas": {"HSE06": -1.94, "r²SCAN+rVV10": -1.82, "rev-vdW-DF2": -1.57}}, "energy_to_part_it_into_its_two_neutral_defects_eV": {"HSE06": 0.51, "r²SCAN+rVV10": 0.42, "rev-vdW-DF2": 0.35}, "charge_with_the_Fermi_level_at_mid_gap": {"HSE06": "0", "screened hybrid": "0", "r²SCAN+rVV10": "0", "rev-vdW-DF2": "0"}, "charges_stable_within_the_gap": {"HSE06": [1, 0, -1], "screened hybrid": [1, 0, -1]}, "charge_transition_levels": [{"transition": "(+1/0)", "from_the_vacuum_eV": {"HSE06": -5.71, "screened hybrid": -5.67, "r²SCAN+rVV10": -5.61, "rev-vdW-DF2": -5.58, "r²SCAN+rVV10 with spin–orbit coupling": -5.61}, "above_the_valence_band_eV": {"HSE06": 0.42, "screened hybrid": 0.77, "r²SCAN+rVV10": 0.34, "rev-vdW-DF2": 0.28, "r²SCAN+rVV10 with spin–orbit coupling": 0.14}, "below_the_conduction_band_eV": {"HSE06": 1.56, "screened hybrid": 1.7, "r²SCAN+rVV10": 1.23, "rev-vdW-DF2": 1.02, "r²SCAN+rVV10 with spin–orbit coupling": 1.26}}, {"transition": "(0/-1)", "from_the_vacuum_eV": {"HSE06": -4.49, "screened hybrid": -4.46, "r²SCAN+rVV10": -4.48, "rev-vdW-DF2": -4.6, "r²SCAN+rVV10 with spin–orbit coupling": -4.48}, "above_the_valence_band_eV": {"HSE06": 1.65, "screened hybrid": 1.98, "r²SCAN+rVV10": 1.47, "rev-vdW-DF2": 1.26, "r²SCAN+rVV10 with spin–orbit coupling": 1.28}, "below_the_conduction_band_eV": {"HSE06": 0.33, "screened hybrid": 0.49, "r²SCAN+rVV10": 0.1, "rev-vdW-DF2": 0.04, "r²SCAN+rVV10 with spin–orbit coupling": 0.12}}], "agreement_of_the_methods": "HSE06, r²SCAN+rVV10 and rev-vdW-DF2 agree on the sign of the formation energy from the elements, and span 0.37 eV, or 49% of the largest. HSE06, screened hybrid, r²SCAN+rVV10 and rev-vdW-DF2 agree on its charge at mid-gap. From the vacuum, the 4 functionals' (+1/0) levels span 0.13 eV, or 7% of HSE06's gap. From the vacuum, the 4 functionals' (0/-1) levels span 0.14 eV, or 7% of HSE06's gap.", "states": [{"charge": 1, "method": "HSE06", "net_spin_μB": 0, "structure": "One Pd lies on a site of Pt, with 5 Se at 2.41, 2.48 (×2) and 2.50 (×2) Å. One F lies 0.37 Å inwards and 0.11 Å sideways from a site of Se, with 2 Pt at 2.26 Å and 1 Pd at 2.39 Å. The two sites are 2.50 Å apart. The Pd and the F are 2.39 Å apart.", "Bader_charges_e": ["Pd +0.36", "F -0.69"], "one_electron_levels_in_the_gap_eV": {"HSE06": ["1.23: empty, 58% on Se, 22% on Pd, 15% on Pt, 5% on F", "1.84 (×2): empty, 60% on Se, 27% on Pt, 12% on Pd"], "r²SCAN+rVV10 with spin–orbit coupling": ["0.61 (×2): empty", "1.16 (×2): empty", "1.21 (×2): empty"]}, "charge_correction_eV": 0.71, "nearest_atoms": ["Pd 0.00 -1.10 -0.05", "F 0.00 1.10 0.89", "Pt -1.81 2.05 -0.08", "Pt 1.81 2.05 -0.08", "Se 0.00 -3.19 -1.25", "Se 1.82 -2.16 1.27", "Se -1.81 -2.16 1.27", "Se 1.86 -0.08 -1.38", "Se -1.86 -0.08 -1.38", "Se 0.00 3.16 -1.40", "Se -1.81 4.15 1.26", "Se 1.81 4.15 1.26", "Se 3.62 1.00 1.27", "Se -3.62 1.00 1.27", "Pt 1.84 -4.32 -0.01", "Pt -1.84 -4.32 -0.01", "Pt -3.68 -1.13 -0.02", "Pt 3.68 -1.13 -0.02"]}, {"charge": 0, "method": "HSE06", "net_spin_μB": 1, "structure": "One Pd lies 0.05 Å along the normal from a site of Pt, with 5 Se at 2.48 (×4) and 2.63 Å. One F lies 0.26 Å inwards and 0.41 Å sideways from a site of Se, with 2 Pt at 2.19 Å. The two sites are 2.50 Å apart. The Pd and the F are 2.79 Å apart.", "largest_moments_μB": ["Se 0.40", "Pd 0.35"], "Bader_charges_e": ["Pd +0.30", "F -0.68"], "one_electron_levels_in_the_gap_eV": {"HSE06": ["0.34: up, filled, 69% on Se, 20% on Pd, 9% on Pt", "1.89: up, empty, 55% on Se, 39% on Pt, 5% on F", "1.62: down, empty, 56% on Se, 21% on Pt, 18% on Pd"], "r²SCAN+rVV10 with spin–orbit coupling": ["0.39: filled", "0.98: empty", "1.25: empty", "1.34: empty"]}, "nearest_atoms": ["Pd 0.00 -1.28 -0.09", "F 0.00 1.28 1.02", "Pt -1.79 1.98 -0.02", "Pt 1.79 1.98 -0.02", "Se 1.80 -2.33 1.23", "Se -1.80 -2.33 1.23", "Se -1.83 -0.15 -1.32", "Se 1.83 -0.15 -1.32", "Se 0.00 -3.53 -1.44", "Se 0.00 3.08 -1.37", "Se -1.81 4.09 1.31", "Se 1.81 4.09 1.31", "Se 3.60 0.87 1.30", "Se -3.60 0.87 1.30", "Pt 3.66 -1.25 -0.02", "Pt -3.66 -1.25 -0.02", "Pt 1.84 -4.47 -0.07", "Pt -1.84 -4.47 -0.06"]}, {"charge": -1, "method": "HSE06", "net_spin_μB": 0, "structure": "One Pd lies 0.05 Å along the normal from a site of Pt, with 5 Se at 2.45 (×4) and 2.97 Å. One F lies 0.21 Å inwards and 0.51 Å sideways from a site of Se, with 2 Pt at 2.18 Å. The two sites are 2.50 Å apart. The Pd and the F are 2.89 Å apart.", "Bader_charges_e": ["Pd +0.24", "F -0.68"], "one_electron_levels_in_the_gap_eV": {"HSE06": ["0.08: filled, 85% on Se, 10% on Pt", "0.92: filled, 68% on Se, 20% on Pd, 11% on Pt"], "r²SCAN+rVV10 with spin–orbit coupling": ["0.07 (×2): filled", "0.87 (×2): filled", "1.32 (×2): empty"]}, "charge_correction_eV": 0.76, "nearest_atoms": ["Pd 0.00 -1.32 -0.10", "F 0.00 1.32 1.08", "Pt -1.79 1.93 0.00", "Pt 1.79 1.93 0.00", "Se -1.78 -2.42 1.17", "Se 1.78 -2.42 1.17", "Se 1.81 -0.18 -1.30", "Se -1.81 -0.18 -1.30", "Se 0.00 3.03 -1.35", "Se 0.00 -3.87 -1.63", "Se -1.81 4.05 1.34", "Se 1.81 4.05 1.34", "Se -3.60 0.80 1.31", "Se 3.60 0.80 1.31", "Pt -3.65 -1.31 -0.03", "Pt 3.65 -1.31 -0.03", "Pt 1.84 -4.55 -0.11", "Pt -1.83 -4.55 -0.11"], "next_states_found": [{"higher_by_eV": {"HSE06": 0.04}, "net_spin_μB": 0, "structure": "One Pd lies on a site of Pt, with 5 Se at 2.46, 2.49 (×3) and 2.63 Å. One F lies 0.05 Å inwards and 0.53 Å sideways from a site of Se, with 1 Pt at 2.03 Å. From it, that site's other neighbours are 1 Pt at 2.82 Å. The two sites are 2.50 Å apart. The Pd and the F are 2.71 Å apart. Its moments are opposed (a broken-symmetry state), so this isn't a true gap between multiplets."}, {"higher_by_eV": {"HSE06": 0.08}, "net_spin_μB": 2, "structure": "One Pd lies on a site of Pt, with 5 Se at 2.48 (×3), 2.49 and 2.64 Å. One F lies 0.05 Å inwards and 0.52 Å sideways from a site of Se, with 1 Pt at 2.03 Å. From it, that site's other neighbours are 1 Pt at 2.81 Å. The two sites are 2.50 Å apart. The Pd and the F are 2.68 Å apart."}]}], "run_times": ["r²SCAN+rVV10 single point in our DFT code (36 atoms): 16 s on 4 vCPUs (AMD EPYC).", "r²SCAN+rVV10 rough relaxations of the search, up to eight in turn, in our DFT code, 19 runs (36 atoms): 53 to 2,044 s each on 4 vCPUs (AMD EPYC 9755).", "relaxations with a learned potential, and not DFT (36 atoms): 3 s on one shared H100.", "r²SCAN+rVV10 single point in our DFT code, 6 runs (75 atoms): 33 to 187 s each on 16 vCPUs (AMD EPYC, AMD EPYC 9755).", "r²SCAN+rVV10 relaxation in our DFT code, 9 runs (75 atoms): 131 to 329 s each on 16 vCPUs (AMD EPYC 9755).", "HSE06 single point in our DFT code (75 atoms): 195 s on 16 vCPUs (AMD EPYC).", "HSE06 relaxation in our DFT code, 13 runs (75 atoms): 13 to 33 s each on one H100.", "HSE06 search for a lower electronic state in our DFT code, 5 runs (75 atoms): 34 to 58 s each on one H100.", "r²SCAN+rVV10 search for a lower electronic state in our DFT code, 4 runs (75 atoms): 354 to 764 s each on 16 vCPUs (AMD EPYC 9755).", "screened hybrid single point in our DFT code (75 atoms): 23 s on one H200.", "screened hybrid single point with a search for a lower electronic state in our DFT code, 4 runs (75 atoms): 43 to 87 s each on one H100.", "rev-vdW-DF2 single point in our DFT code (75 atoms): 33 s on 16 vCPUs (AMD EPYC).", "rev-vdW-DF2 relaxation with a search for a lower electronic state in our DFT code, 4 runs (75 atoms): 107 to 431 s each on 16 vCPUs (AMD EPYC 9755).", "r²SCAN+rVV10 spin–orbit single point in our DFT code (75 atoms): 12 s on one H100.", "r²SCAN+rVV10 spin–orbit single point with a search for a lower electronic state in our DFT code, 4 runs (75 atoms): 20 to 31 s each on one H100."]}